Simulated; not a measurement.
{"formula": "In3GaAs4", "space_group": "P-43m", "property": "phonon spectrum", "method": {"name": "harmonic phonons by finite displacements in r²SCAN+rVV10", "program": "The DFT code for the forces and phonopy 4.13 for the interpolation, with our own scripts for the force constants and sums", "known_error": "In our tests of r²SCAN on insulators without moments, the highest optical frequency at Γ, without any longitudinal shift, was typically 1.3% from the measured one (91 crystals) and the entropy at 298 K 1.2% (62), with nine in ten within about 6 and 4%, but one soft polar mode was 30% too low."}, "notes": ["The force constants are from frozen waves at 4 distinct wavevectors, on a superlattice that is at least 11 Å across.", "The band gap in r²SCAN+rVV10 is too small for Born charges, so the LO–TO splitting is left out near Γ, and the top of each band of modes may be too low. So may the highest frequency, and any gap between the bands may be too wide or not be real.", "The sums over the modes are given whether or not the crystal survives to each temperature, and leave out anharmonicity and thermal expansion.", "An instability between the calculated wavevectors could be missed, as could a weak one to a uniform strain.", "The Debye temperature is that of a Debye spectrum with the same mean frequency, and can lie far from the usual one, which rests on the sound waves.", "The dispersion's lines are in the reciprocal axes of the conventional cell, and run from Γ up to the wave that doubles the primitive cell. A point with * is interpolated, which is least sure for the lowest branches, and can make a real mode imaginary. Without the LO–TO splitting, its longitudinal modes may be too low at ζ = 0, and any interpolated point is less sure."], "caution": "Some of these results are doubtful; see the notes after them.", "structure": {"cell": {"a": 5.973}, "sites": [["In", "3c", 0, 0.5, 0.5], ["Ga", "1a", 0, 0, 0], ["As", "4e", 0.2395, 0.2395, 0.2395]], "relaxed_in": "r²SCAN+rVV10", "starting_structure": "an ordered model of a disordered alloy, made by putting other elements into a structure from the Materials Project or the Crystallography Open Database and relaxing it with the learned potential PET-OMat"}, "values": {"has_imaginary_modes": false, "highest_frequency_cm-1": 250, "optical_frequencies_at_gamma_cm-1": [52, 52, 52, 62, 62, 62, 185, 185, 185, 201, 206, 206, 216, 216, 216, 223, 223, 223, 233, 233, 233], "frequencies_at_zone_boundary_cm-1": {"R": [44, 44, 44, 44, 44, 50, 50, 50, 154, 169, 169, 169, 211, 214, 214, 214, 216, 216, 220, 220, 220, 234, 234, 234], "X": [50, 50, 55, 55, 67, 74, 86, 86, 106, 115, 162, 162, 187, 187, 215, 215, 222, 222, 229, 229, 229, 234, 236, 250], "M": [52, 53, 57, 57, 74, 78, 78, 83, 124, 137, 137, 140, 203, 209, 209, 209, 212, 220, 228, 228, 231, 235, 235, 247]}, "dispersion_cm-1": {"(ζ, 0, 0)": {"ζ = 0": [0, 0, 0, 52, 52, 52, 62, 62, 62, 185, 185, 185, 201, 206, 206, 216, 216, 216, 223, 223, 223, 233, 233, 233], "ζ = 1/8*": [17, 17, 30, 54, 54, 54, 64, 64, 64, 173, 182, 182, 199, 202, 214, 216, 216, 219, 223, 223, 226, 233, 233, 236], "ζ = 1/4*": [32, 32, 57, 57, 58, 60, 69, 72, 72, 154, 175, 175, 193, 195, 216, 216, 223, 223, 224, 225, 231, 231, 231, 242], "ζ = 3/8*": [44, 44, 57, 57, 65, 72, 81, 81, 86, 133, 166, 166, 188, 189, 216, 216, 222, 222, 228, 230, 230, 232, 235, 248], "ζ = 1/2": [50, 50, 55, 55, 67, 74, 86, 86, 106, 115, 162, 162, 187, 187, 215, 215, 222, 222, 229, 229, 229, 234, 236, 250]}, "(ζ, ζ, 0)": {"ζ = 0": [0, 0, 0, 52, 52, 52, 62, 62, 62, 185, 185, 185, 201, 206, 206, 216, 216, 216, 223, 223, 223, 233, 233, 233], "ζ = 1/8*": [23, 24, 42, 54, 57, 57, 64, 66, 69, 169, 172, 179, 198, 208, 210, 216, 217, 220, 223, 225, 228, 232, 234, 237], "ζ = 1/4*": [40, 48, 57, 63, 65, 66, 75, 76, 84, 146, 153, 168, 192, 208, 211, 216, 218, 222, 225, 230, 231, 233, 234, 242], "ζ = 3/8*": [49, 57, 60, 61, 67, 75, 79, 83, 109, 134, 141, 155, 196, 207, 210, 213, 217, 221, 227, 230, 231, 234, 235, 245], "ζ = 1/2": [52, 53, 57, 57, 74, 78, 78, 83, 124, 137, 137, 140, 203, 209, 209, 209, 212, 220, 228, 228, 231, 235, 235, 247]}, "(ζ, ζ, ζ)": {"ζ = 0": [0, 0, 0, 52, 52, 52, 62, 62, 62, 185, 185, 185, 201, 206, 206, 216, 216, 216, 223, 223, 223, 233, 233, 233], "ζ = 1/8*": [27, 27, 52, 54, 59, 59, 66, 66, 72, 166, 170, 170, 204, 207, 207, 217, 217, 222, 222, 228, 228, 233, 233, 238], "ζ = 1/4*": [43, 43, 53, 60, 60, 73, 73, 80, 103, 145, 155, 155, 205, 206, 206, 216, 216, 220, 225, 231, 231, 233, 233, 242], "ζ = 3/8*": [46, 46, 48, 53, 53, 59, 59, 65, 141, 154, 162, 162, 208, 208, 208, 217, 217, 220, 221, 227, 227, 233, 233, 238], "ζ = 1/2": [44, 44, 44, 44, 44, 50, 50, 50, 154, 169, 169, 169, 211, 214, 214, 214, 216, 216, 220, 220, 220, 234, 234, 234]}}, "density_of_states": {"bin_width_cm-1": 20, "percent_of_modes": [0, 1, 15, 15, 4, 2, 3, 7, 4, 4, 17, 26, 4]}, "mean_frequency_cm-1": 155, "mean_frequency_by_element_cm-1": {"In": 123, "Ga": 163, "As": 176}, "debye_temperature_of_the_mean_frequency_K": 297, "widest_gap_cm-1": 0, "zero_point_energy_meV_per_atom": 28.8, "vibrational_free_energy_meV_per_atom": {"50 K": 28, "100 K": 23, "200 K": 1, "298 K": -33, "600 K": -177, "1000 K": -429}, "vibrational_entropy_J_per_K_mol_atoms": {"50 K": 5.5, "100 K": 14.1, "200 K": 27.7, "298 K": 36.9, "600 K": 53.8, "1000 K": 66.4}, "isochoric_heat_capacity_J_per_K_mol_atoms": {"50 K": 8.6, "100 K": 16.5, "200 K": 22.1, "298 K": 23.6, "600 K": 24.6, "1000 K": 24.8}, "isochoric_specific_heat_at_298_K_J_per_g_K": 0.264, "mean_on_site_force_constant_N_per_m": {"In": 136, "Ga": 131, "As": 158}, "rms_displacement_along_one_axis_at_298_K_Å": {"In": 0.106, "Ga": 0.102, "As": 0.097}, "rms_displacement_along_one_axis_at_0_K_Å": {"In": 0.041, "Ga": 0.045, "As": 0.042}}, "ground_state": {"method": "r²SCAN+rVV10", "program": "dft", "energy_above_hull_meV_per_atom": 15, "magnetic_order": "none"}, "notes_on_the_results": {"notes": ["With so small a gap the electrons are smeared by 0.15 eV, as a metal's are, which can put some of them across it.", "The zone's boundary is listed only where a wave doubles the cell. The softest mode there has 64% of its kinetic energy on In and 36% on As. In moves furthest.", "The spectrum has no gap wider than 6 cm⁻¹.", "The remaining notes are on the crystal's structure and ground state.", "In r²SCAN+rVV10, a gap as narrow as this crystal's is often half the real one, or less."]}, "run_times": {"this_property": ["r²SCAN+rVV10 single point (8 atoms, 432 k-points): 16 s on 4 vCPUs (AMD EPYC).", "r²SCAN+rVV10 single point, 14 runs: from 17 s (8 atoms, 432 k-points) to 69 s (16 atoms, 216 k-points) on 16 vCPUs (AMD EPYC), summing to 11 min.", "phonopy, phonon spectrum and thermal properties from given force constants (8 atoms): 2 s on 4 vCPUs (AMD EPYC).", "phonopy, phonon density of states from given force constants (8 atoms): 2 s on 4 vCPUs (AMD EPYC).", "phonopy, phonon dispersion from given force constants (8 atoms): 2 s on 4 vCPUs (AMD EPYC).", "Together these used 3.0 vCPU-hours."]}}